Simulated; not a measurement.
{"subject": "Segregation of Si to the coincidence interface of Mo(110) with O-terminated α-quartz SiO2(0001)", "series": ["Guests at the coincidence interface of Mo(110) with O-terminated α-quartz SiO2(0001), in which the guest changes", "Si at the interfaces of Mo (bcc), in which the other material or the faces that meet changes"], "method": "Plane-wave PAW r²SCAN, at a cutoff of 540 eV, with no spin–orbit coupling, zero-point energy or entropy. The periodic cell has 203 sites and one guest for every 1.19 nm² of the interface, 9.5 Å from its images. Its size is fixed, and its second interface, whose atoms are held, is 12.6 Å away across the Mo. The learned potential PET-MAD proposed forms at the interface from 114 starts. r²SCAN relaxed 8 of those forms, mostly the likeliest to be lowest. The perfect crystal, in a cell of 128 sites, was searched likewise. The starts had the guest both on sites and in holes, and an atom that it replaces goes to the perfect crystal. A guest beside a vacancy wasn't tried, and a large one may lie lower there. Nor was it tried on the sites of the SiO2 or inside that, where it may lie lower. Relaxations ran to 0.015 eV/Å, looser than the program's default, on 3 k-points with a Gaussian smearing of 0.25 eV. Each energy is a single point on 20 k-points, at a smearing of 0.15 eV, with a search for lower electronic states, extrapolated to no smearing. In those the program solves a few k-points and interpolates to the rest, which isn't its default, and the search's trials take a coarser mesh. The other cells' meshes are about as dense. The other methods are such single points on r²SCAN's lowest structures, scaled to their own volume of Mo: PBEsol (510 eV, lengths × 0.9932) and RPBE (510 eV, lengths × 1.008). Neighbours are an element's atoms up to 1.25 times as far as its nearest. A segregation energy is a form's energy less that of the guest's lowest form in the perfect crystal, so a negative one means that the interface binds it. Whether the guest would dissolve or precipitate isn't tested.", "known_errors": "In our tests on 6 cases at interfaces, twice the area moved the lowest segregation energy by 0.04 eV on average (8% of the mean size, and at most 0.11 eV), and the change in the work of separation by 0.07 eV on average (8% of the mean size, and at most 0.18 eV). Harder searches on other potentials found a form over 0.05 eV lower, in the bulk or at the interface, in none of 20 random cases, and on the faces in 4 of 20. None of those tests had a compound wire or SiO2. ", "lab_check": "Too few measurements could be compared to pass or fail our segregation energies at interfaces. Against the only one, a loosely measured enthalpy at Al's interface with Al₂O₃, r²SCAN bound the guest too weakly, by 57% of the measured size.", "clean_interface": {"method": "r²SCAN", "surface_cells_of_wire_and_partner": [17, 6], "angle_between_their_shortest_lattice_vectors_deg": 4.7, "wire_strain_percent": 0, "partner_principal_strains_percent": [-0.9, -4.3], "wire_thickness_A": 12.6, "partner_thickness_A": 11.2, "wire_atoms_in_a_full_layer": 17, "wire_atoms_added_at_the_interface": -1, "wires_outer_layers": [{"atoms": 16, "spacing_from_the_partners_first_layer_A": 1.59}], "pairs_across_the_interface": {"Mo-O": {"shortest_A": 2.06, "within_2.64_A": {"pairs_per_nm2": 23.5, "mean_A": 2.2}}, "Mo-Si": {"shortest_A": 2.78, "within_3.18_A": {"pairs_per_nm2": 8.4, "mean_A": 3.01}}}, "parted_face": "The faces keep the interface's own arrangement or number of atoms, so they aren't both perfect.", "work_of_adhesion_against_a_perfect_face_J_m2": 6.02, "work_of_parting_one_layer_within_the_wire_J_m2": 5.9, "bonds_that_the_partners_bare_face_formed_A": {"O-O": [1.44, 1.45, 1.61, 1.62]}, "partner": "Every layer of it has distorted, by 0.21 to 0.85 Å.", "found_by": "learned potentials' searches over translations and the number of the wire's atoms, with the lowest forms relaxed in r²SCAN. The orientation and termination were chosen, and the interface was kept sharp."}, "in_the_perfect_crystal": [{"form": "in place of Mo", "r²SCAN": {"site_without_the_guest": {"neighbours": "14 Mo at a mean 2.91 Å", "Voronoi_volume_A3": 15.6}, "guest_to_neighbours_A": {"Mo": [2.73, 2.74, 2.74, 2.74, 2.74, 2.74, 2.74, 2.74, 3.11, 3.11, 3.11, 3.11, 3.11, 3.11]}, "guest_Voronoi_volume_A3": 15.6, "largest_move_of_the_host_A": 0.04, "guest_Bader_charge_e": -0.56}}], "at_the_interface": [{"form": "in place of Mo, 0.9 Å from the plane", "such_places_per_nm2": 0.84, "r²SCAN": {"site_without_the_guest": {"neighbours": "2 O at a mean 2.13 Å, 8 Mo at a mean 2.81 Å and 1 Si at a mean 2.78 Å", "Voronoi_volume_A3": 14.8}, "guest_to_neighbours_A": {"O": [1.72]}, "guest_Voronoi_volume_A3": 13.8, "largest_move_of_the_host_A": 0.57, "guest_Bader_charge_e": 0.37, "segregation_energy_eV": -0.63}}, {"form": "interstitial, 1.1 Å from the plane", "such_places_per_nm2": 0.84, "r²SCAN": {"nearest_site_of_the_clean_cell_A": 2.37, "guest_to_neighbours_A": {"Mo": [2.52, 2.54, 2.66, 2.66, 2.76, 2.78, 2.93, 2.94, 2.95, 2.97], "O": [3.3, 3.33, 3.34, 3.34, 3.36, 3.43, 3.5]}, "guest_Voronoi_volume_A3": 16.2, "largest_move_of_the_host_A": 0.2, "guest_Bader_charge_e": -0.42, "segregation_energy_eV": -0.57}}, {"form": "in place of Mo, 0.8 Å from the plane", "such_places_per_nm2": 0.84, "r²SCAN": {"site_without_the_guest": {"neighbours": "2 O at a mean 2.13 Å, 8 Mo at a mean 2.80 Å and 1 Si at a mean 2.81 Å", "Voronoi_volume_A3": 14.8}, "guest_to_neighbours_A": {"O": [1.73]}, "guest_Voronoi_volume_A3": 13.5, "largest_move_of_the_host_A": 0.58, "guest_Bader_charge_e": 0.36, "segregation_energy_eV": -0.53}}, {"form": "in place of Mo, 0.9 Å from the plane", "such_places_per_nm2": 0.84, "r²SCAN": {"site_without_the_guest": {"neighbours": "1 O at a mean 2.09 Å and 10 Mo at a mean 2.84 Å", "Voronoi_volume_A3": 15.6}, "guest_to_neighbours_A": {"O": [1.76]}, "guest_Voronoi_volume_A3": 14.4, "largest_move_of_the_host_A": 0.41, "guest_Bader_charge_e": 0.27, "segregation_energy_eV": -0.42}}, {"form": "in place of Mo, 0.9 Å from the plane", "such_places_per_nm2": 0.84, "r²SCAN": {"site_without_the_guest": {"neighbours": "1 O at a mean 2.09 Å and 10 Mo at a mean 2.84 Å", "Voronoi_volume_A3": 15.4}, "guest_to_neighbours_A": {"O": [1.77]}, "guest_Voronoi_volume_A3": 14.3, "largest_move_of_the_host_A": 0.38, "guest_Bader_charge_e": 0.27, "segregation_energy_eV": -0.37}}, {"form": "in place of Mo, 0.9 Å from the plane", "such_places_per_nm2": 0.84, "r²SCAN": {"site_without_the_guest": {"neighbours": "1 O at a mean 2.13 Å and 10 Mo at a mean 2.84 Å", "Voronoi_volume_A3": 14.9}, "guest_to_neighbours_A": {"O": [1.79]}, "guest_Voronoi_volume_A3": 13.7, "largest_move_of_the_host_A": 0.42, "guest_Bader_charge_e": 0.26, "segregation_energy_eV": -0.29}}, {"form": "in place of Mo, 0.7 Å from the plane (the tightest site)", "such_places_per_nm2": 0.84, "r²SCAN": {"site_without_the_guest": {"neighbours": "3 O at a mean 2.34 Å, 7 Mo at a mean 2.78 Å and 1 Si at a mean 2.90 Å", "Voronoi_volume_A3": 14.2}, "guest_off_that_site_A": 0.52, "guest_to_neighbours_A": {"Mo": [2.46, 2.49, 2.54, 2.61, 2.67, 2.76, 2.82, 2.88], "O": [2.79, 2.95, 3.04], "Si": [3.32]}, "guest_Voronoi_volume_A3": 15.0, "largest_move_of_the_host_A": 0.37, "guest_Bader_charge_e": -0.33, "segregation_energy_eV": 0.09}}, {"form": "in place of Mo, 2.9 Å from the plane (the roomiest site)", "such_places_per_nm2": 0.84, "r²SCAN": {"site_without_the_guest": {"neighbours": "13 Mo at a mean 2.93 Å", "Voronoi_volume_A3": 17.5}, "guest_to_neighbours_A": {"Mo": [2.66, 2.72, 2.72, 2.73, 2.74, 2.77, 2.84, 2.96, 3.03, 3.17, 3.18, 3.21, 3.29]}, "guest_Voronoi_volume_A3": 17.5, "largest_move_of_the_host_A": 0.1, "guest_Bader_charge_e": -0.5, "segregation_energy_eV": 0.14}}], "lowest_form": {"segregation_energy_eV": {"r²SCAN": -0.63, "PBEsol": -0.65, "RPBE": -0.71}, "agreement": "The methods agree on the sign. In r²SCAN, PBEsol and RPBE the interface binds the guest. They span 0.08 eV, or 11% of the largest."}, "cohesion": {"method": "The cell is parted between its two materials by 13 Å of vacuum, with a dipole correction, and relaxed. The change in the work of separation is the guest's energy on the faces less that in its lowest form at the interface (Rice and Wang's measure), so a positive one strengthens it and a negative one embrittles it. This is ideal brittle parting, with no plasticity, and it matters only as far as the guest gathers there. r²SCAN relaxed 5 of the potential's forms on the faces. Some places that would also draw an added Mo atom out of the perfect crystal aren't counted for an added guest. The two materials stay joined at the cell's second interface.", "lab_check": "This sort missed its lab check, of the sign of a guest's effect on adhesion. With the guest in the lowest form that counted on either face, r²SCAN (in some cases r²SCAN+rVV10) had the right sign in 12 of 13 cases where it lowers a measured adhesion, and in 6 of 11 where it raises one (3 of 11 before we found values on oxides' faces unsound, and stopped counting them). With the guest kept on the wire's face those were 9 of 13 and 9 of 11. Most of the measurements are loose, and a bare face can be far more reactive than a real one.", "doubts": ["The bare oxygen-rich face is far more reactive than a real one, and the lowest way of pairing its oxygens wasn't searched for.", "Some of these results are doubtful; see the notes after them."], "with_the_guest_on_the_face_of_the_wire": {"form": "in place of Mo, in the outermost plane of the face of Mo", "r²SCAN": {"site_without_the_guest": {"neighbours": "9 Mo at a mean 2.82 Å"}, "guest_to_neighbours_A": {"Mo": [2.62, 2.69, 2.7, 2.7, 2.75, 2.76, 2.98, 3.02, 3.03]}, "largest_move_of_the_host_A": 0.09, "guest_Bader_charge_e": -0.67, "change_in_work_function_eV": -0.05, "segregation_energy_eV": -1.4}, "change_in_work_of_separation_eV_per_guest": {"r²SCAN": -0.77, "PBEsol": -0.63, "RPBE": -0.59}, "at_this_coverage": {"r²SCAN": {"J_m2": -0.1, "percent_of_the_clean_work": -1.7}}, "agreement": "The methods agree on the sign. In r²SCAN, PBEsol and RPBE it lowers the work of this parting, which may not be the easiest. They span 0.18 eV, or 23% of the largest."}, "with_the_guest_on_the_face_of_the_other_material": "No value is given. That parting may be the easier one.", "notes_on_the_results": {"doubts": ["In r²SCAN, PBEsol and RPBE, on the faces, the cell without the guest is magnetic, and the guest can change its moments.", "The clean Mo parts more easily within itself, so this isn't where the joint would break, and its own atoms may also gain by staying on the other face.", "So its faces are metastable, and the value of a guest that disturbs them is unsure by up to about 4.3 eV."]}}, "structure": {"about": "The lowest form at the interface, relaxed in r²SCAN, in Å, from the guest outwards. The interface is normal to z.", "cell": [[-5.457, 7.718, 0.0], [-11.824, -5.145, 0.0], [0.071, -0.825, 23.797]], "atoms": "Si 0.00 0.00 0.00; O -0.59 0.33 1.58; Mo 0.85 1.40 -1.92; Mo -0.98 -1.20 -2.02; Mo 2.63 0.11 0.33; Mo 0.80 -2.52 0.21; Mo -2.77 0.07 0.14; Si 0.54 0.58 2.76; Mo 1.72 -1.20 -1.98; O 1.73 1.31 1.91; Mo -1.87 1.37 -1.88; Mo -1.92 -2.35 0.04; O -0.72 -2.52 1.79; Mo 1.90 2.72 0.39; O 1.24 -0.76 3.33; O -3.22 1.39 1.86; Mo -0.07 0.11 -4.21; Mo 3.49 -2.41 0.15; Mo 3.53 1.37 -1.93; Mo -0.08 -3.77 -1.97; O -0.05 1.22 4.13; Mo -0.10 3.95 -1.86; Mo -3.74 -1.20 -2.00; O 2.24 -3.48 1.61; O 1.26 3.91 1.96; O 4.24 0.25 1.76; O -2.87 -0.51 3.67; Mo -3.87 2.63 0.30; Si -1.33 -3.67 2.75; O -1.53 3.06 3.35; O -4.48 -0.77 1.60; Si -3.95 0.26 2.77; Mo 0.84 -2.49 -4.20; Mo 2.64 0.10 -4.21; Mo 2.64 -3.80 -1.95; Mo 4.45 -1.20 -2.01; Mo -2.79 0.09 -4.21; Mo -0.99 2.67 -4.19; Mo -2.83 -3.75 -1.97; Mo 2.60 3.98 -2.00; Mo 4.36 2.84 0.19; Mo -4.60 1.35 -2.04; Si 1.73 -1.47 4.69; Mo 0.65 5.20 0.31; Mo -1.89 -2.48 -4.22; Mo 1.74 2.65 -4.19; Mo -0.87 -5.23 0.14; Si -1.00 2.39 4.71; Mo 5.39 -0.04 0.03; Mo -4.68 -2.69 0.37; O -2.37 -3.08 3.84; O 4.47 -2.45 1.97; Si 3.36 -3.26 2.82; O -2.07 -4.76 1.79; Mo -5.56 0.11 0.03; O 2.74 -2.60 4.15; O -0.15 -4.42 3.54; Si -2.91 -1.80 4.64; O 0.45 -2.09 5.46; O 4.01 1.74 3.95; Si 5.03 1.21 2.82; Mo 3.55 -2.49 -4.20; Si 2.18 4.95 2.83; Mo -3.70 -4.87 0.35; Mo -3.70 2.66 -4.20; O 2.54 -0.54 5.76; Mo 3.57 5.21 0.05; O -2.24 1.89 5.63; O 5.60 2.43 1.89; O -5.14 0.75 3.73; O -2.04 -1.45 5.95; O 3.47 4.26 3.53; O -0.17 3.40 5.66; Mo -0.98 -1.20 -6.42; Mo 0.84 1.38 -6.42; Mo -1.00 -5.05 -4.23; Mo 4.46 2.66 -4.23; Mo 6.29 1.37 -1.97; Mo -4.63 -2.49 -4.22; Si 3.71 3.14 4.68; Mo 0.82 5.24 -4.20; O 2.39 3.00 5.58; Mo 1.75 -1.18 -6.44; O 2.56 6.05 1.67; Si -0.57 -1.56 6.60; Mo 5.36 0.09 -4.21; Mo -1.89 1.39 -6.44; Mo -6.45 -1.22 -2.01; Mo -5.54 0.10 -4.24; O -4.41 -2.16 5.10; O -0.06 -0.14 7.13; O 6.23 0.43 3.58; Si 1.17 3.29 6.57; Mo -0.08 -3.77 -6.44; Mo 3.57 1.38 -6.44; Mo -0.07 3.94 -6.41; Mo -3.72 -1.19 -6.45; Si -5.68 2.03 4.55; Mo 7.20 -1.20 -1.98; Mo -3.72 -5.05 -4.23; Mo 3.55 5.23 -4.23; O 5.11 -0.89 5.58; Si 3.91 -0.66 6.61; Mo -7.37 1.40 -2.01; Si -3.41 2.41 6.62; O -4.80 2.37 5.83; Mo 4.48 -1.18 -6.44; Mo -2.81 -3.77 -6.46; O 1.07 2.10 7.64; O -1.73 -5.95 5.06; Mo 2.64 3.97 -6.44; Si 6.45 -0.70 4.72; Mo -4.62 1.38 -6.43; Mo -2.79 3.96 -6.42; O 6.77 -2.10 4.01; O 4.94 3.53 5.63; O -0.65 -2.55 7.86; Si 0.53 0.77 8.32; O 2.25 -3.80 7.15; Si -5.45 -1.88 6.29; O 4.15 0.72 7.44; O -5.03 -0.52 7.05; Mo -0.10 0.11 -8.70; O -3.56 1.46 7.91; O 3.87 -1.87 7.68; O -2.30 -4.48 7.24; O 1.39 4.66 7.41; Si -2.71 -5.74 6.32; Mo 0.86 -2.47 -8.64; Mo -2.77 0.10 -8.62; Mo -0.99 2.68 -8.65; Mo 2.69 0.09 -8.70; Mo 6.30 1.38 -6.47; Mo -6.44 -1.20 -6.46; Mo -1.91 -2.46 -8.70; Mo 1.75 2.65 -8.68; O 1.75 0.08 9.13; Si -1.55 -3.73 8.46; Si 3.05 -3.07 8.36; O -0.66 1.08 9.35; Si -4.41 0.17 8.36; O 7.65 -0.30 5.72; O -5.43 -3.12 7.33; O -3.34 -0.78 9.08; Mo 3.61 -2.48 -8.67; Mo 7.18 -1.18 -6.46; Mo -3.68 2.67 -8.68; O -1.48 3.54 9.05; Mo -7.36 1.39 -6.46; Si 5.42 1.19 8.33; O 2.09 -2.45 9.51; Si 2.70 5.05 8.28; Mo -1.01 -5.03 -8.70; Mo 4.46 2.71 -8.66; Mo -4.61 -2.49 -8.69; Mo 0.81 5.27 -8.66; O 3.27 3.71 8.96; Mo 5.35 0.12 -8.76; Mo -5.55 0.11 -8.70; O -0.54 -4.69 9.26; O -2.64 -3.19 9.54; Si -1.05 2.43 10.14; Si 2.06 -1.02 10.27; Mo 3.58 5.21 -8.66; Mo -3.68 -5.05 -8.75; O 6.09 -0.11 9.01; Mo 0.73 1.34 -10.77; O -8.12 0.63 7.23; Si -3.19 -1.85 10.25; O -5.62 0.50 9.38; Mo 1.78 -1.26 -10.73; Mo -0.95 -1.27 -10.87; O 5.08 2.11 9.59; Mo -1.95 1.41 -10.98; Mo -0.08 -3.67 -10.76; O 0.20 3.04 10.95; Si 3.96 3.03 10.26; Mo -3.65 -1.07 -10.81; O 0.90 -1.02 11.44; Mo -0.01 3.90 -10.89; O -2.20 2.01 11.23; O 3.45 -0.75 11.09; O -2.12 -1.28 11.41; Mo 2.56 3.94 -10.76; Mo 3.63 1.43 -11.07; Mo -4.59 1.47 -10.74; O 3.02 2.11 11.22; Mo -2.74 3.98 -10.82; Mo 4.44 -1.07 -11.04; Si -5.98 1.80 10.28; Mo -2.81 -3.91 -11.05; O -4.52 -2.05 11.14; Si 6.84 -0.78 10.27; O 7.94 -1.67 9.51; Mo 6.21 1.55 -10.81; O -4.85 1.98 11.43; Mo -6.26 -1.16 -10.91; O -1.90 -5.98 11.14; O 6.02 -1.77 11.27; O -4.34 -4.83 11.31; Mo 7.19 -1.35 -10.80; Mo -7.52 1.30 -11.01; O -7.18 -1.04 11.28"}, "run_times": ["relaxations with the learned potential PET-MAD, which propose the guest's sites, 3 runs (128 to 203 atoms): 60 to 1,467 s each on 16 vCPUs (AMD EPYC, Intel Xeon).", "r²SCAN relaxation, 4 runs (128 to 129 atoms): 162 to 368 s each on 8 vCPUs (AMD EPYC).", "r²SCAN single point, with a search for lower electronic states, in the DFT code, 6 runs (128 to 203 atoms): 38 to 196 s each on one H200.", "PBEsol stresses of the perfect crystal, for its lattice, in the DFT code (1 atoms): 5 s on 16 vCPUs (AMD EPYC).", "PBEsol single point, with a search for lower electronic states, in the DFT code, 5 runs (128 to 203 atoms): 30 to 104 s each on one H200.", "RPBE stresses of the perfect crystal, for its lattice, in the DFT code (1 atoms): 4 s on 16 vCPUs (AMD EPYC).", "RPBE single point, with a search for lower electronic states, in the DFT code, 7 runs (128 to 203 atoms): 26 to 124 s each on one H200.", "r²SCAN relaxation, 12 runs (203 to 204 atoms): 14 to 234 s each on one H200.", "r²SCAN relaxation, 7 runs (203 to 204 atoms): 282 to 478 s each on 16 vCPUs (AMD EPYC, Intel Xeon).", "r²SCAN single point, with a search for lower electronic states, in the DFT code (203 atoms): 56 s on one H100.", "r²SCAN single point, with a search for lower electronic states, in the DFT code, 8 runs (203 to 204 atoms): 1,259 to 1,684 s each on 16 vCPUs (AMD EPYC, Intel Xeon).", "PBEsol single point, with a search for lower electronic states, in the DFT code, 2 runs (203 atoms): 31 to 116 s each on one H100."]}